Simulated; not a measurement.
{"formula": "RbPuVCl6", "space_group": "P-31c", "property": "band gap", "method": {"name": "HSE06, without phonons or spin–orbit coupling", "program": "dft", "known_error": "We have no test on such magnets, and in our tests on four magnetic dioxides of actinides HSE06 missed the measured gap by 0.3 eV on average."}, "notes": ["Excitations within a partly filled d shell can absorb light far below this gap.", "Spin–orbit coupling, which is left out, splits a partly filled f shell, and may change this gap markedly.", "The remaining notes are on the crystal's structure and ground state.", "A partly filled 5f shell has several states in r²SCAN, and a calculation can end in one that is up to 0.1 eV per atom above the lowest, with another gap and another ranking of the magnetic orders.", "r²SCAN puts the filled 5f levels of plutonium too high and the empty ones too low, so the real gap may be much wider than r²SCAN's, as it was by 1.5 to 2 eV in our tests of three dioxides.", "r²SCAN+U+rVV10 can choose the wrong magnetic order, or give one to a crystal that really has none."], "caution": "The crystal's structure or ground state is in some doubt; see the notes after the results.", "values": {"band_gap_eV": 2.82, "gap_type": "direct", "valence_top_at": "L", "conduction_bottom_at": "L", "least_direct_gap_eV": 2.82, "band_gap_with_spin_orbit_eV": null, "sizes_of_the_largest_moments_within_atomic_spheres_μB": {"Pu": 4.7, "V": 2.5}}, "structure": {"cell": {"a": 6.757, "c": 14.229}, "sites": [["Rb", "2b", 0, 0, 0], ["Pu", "2c", "1/3", "2/3", 0.25], ["V", "2d", "2/3", "1/3", 0.25], ["Cl", "12i", 0.025, 0.3765, 0.6464]], "relaxed_in": "r²SCAN+U+rVV10 (U = 1 eV on V)", "starting_structure": "a calculated one from the Alexandria database"}, "ground_state": {"method": "r²SCAN+U+rVV10", "program": "dft", "energy_above_hull_meV_per_atom": 62, "band_gap_eV": 1.09, "band_gap_with_spin_orbit_eV": 0.94, "magnetic_order": "antiferromagnetic", "kind_of_order_is_decided_in_this_method": false}, "notes_on_the_results": {"notes": ["HSE06 with spin–orbit coupling isn't set up here for magnets. The change that the coupling makes in r²SCAN+U+rVV10 would leave a gap of 2.67 eV, but what it does to this partly filled shell there needn't hold in HSE06.", "The remaining notes are on the crystal's structure and ground state.", "The ground state's moments on plutonium are the spins alone, without the orbital moments that spin–orbit coupling brings. The real moments on plutonium, and their order, may be quite different, or they may vanish.", "The magnetic order is undecided, since the lowest states are too close to rank with confidence.", "A distortion to a lower symmetry strains the crystal by up to 0.4% and shifts atoms by up to 0.03 Å, which is averaged out in the structure that is given."]}, "run_times": {"this_property": ["HSE06 single point with band energies, 2 runs (18 atoms, 18 k-points, bands at 4 k-points, spin-polarised): 10 to 12 min each on 32 vCPUs (Intel Xeon).", "PBEsol+U single point, 2 runs (18 atoms, 9 k-points, spin-polarised): 32 to 90 s each on 4 vCPUs (Intel Xeon).", "PBEsol+U search for the lowest filling of the orbitals (18 atoms, 9 k-points, spin-polarised, light settings): 2.0 min on 4 vCPUs (Intel Xeon).", "Together these used 12 vCPU-hours."]}}